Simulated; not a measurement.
{"formula": "Mg3P2", "space_group": "Ia-3", "property": "point defect", "of": {"defect": "Ni on Mg's site"}, "method": {"name": "r²SCAN supercell at one k-point, searched from several starting structures in PBEsol, corrected for its size, and set against HSE06's band edges", "program": "VASP 6.6.1, with our DFT code for the band edges and the permittivity, and pydefect 0.10.1 for the correction", "known_error": "Twenty-nine levels of Ti to Cu, nearly all in tetrahedral semiconductors, were 0.2 eV from measured ones on average, but both in gaps of over 3.5 eV were 0.8 too high; formation energies were 0.5 eV off for Schottky and Frenkel pairs, nearly all in halides, and a like calculation of neutral oxygen vacancies was 0.8 eV off."}, "notes": ["Aligned by the mean electrostatic potential, HSE06's valence-band top lies 0.31 eV below r²SCAN's, and its conduction-band bottom 0.03 eV below r²SCAN's, whose gap is 1.97 eV with the supercell's settings. Unless it is said below, a deep level stays put while those edges move, so its depth changes by that edge's shift.", "Where Ni has a partly filled d or f shell, its levels are less sure, since r²SCAN misplaces such a shell.", "An electron that might trap itself beside it wasn't sought. Only the nearest neighbours are listed, so longer bonds may be left out.", "The remaining notes are on the crystal's structure and ground state.", "The gap in r²SCAN is typically 20 to 30% too narrow, by our tests."], "caution": "Some of these results are doubtful; see the notes after them.", "structure": {"cell": {"a": 12.011}, "sites": [["Mg", "48e", 0.1038, 0.1362, 0.6299], ["P", "8a", 0, 0, 0], ["P", "24d", 0.2737, 0, 0.25]], "relaxed_in": "r²SCAN", "starting_structure": "a measured one from the Crystallography Open Database"}, "values": {"host_band_gap_eV": 2.24, "stable_charges": [1, 0, -1], "further_charges_may_be_stable": true, "transition_levels": [{"charges": "+1/0", "above_valence_band_eV": 0.58, "below_conduction_band_eV": 1.66}, {"charges": "0/-1", "above_valence_band_eV": 1.67, "below_conduction_band_eV": 0.58}], "formation_energy_with_fermi_level_at_valence_band_top_eV": {"+1": 1.24, "0": 1.82, "-1": 3.49, "-2": 5.79}, "formation_energy_with_fermi_level_in_mid_gap_eV": 1.82, "growth_for_these_energies": {"favours_the_defect": "most", "chemical_potentials_from_elements_at_0_K_eV": {"Ni": -0.6, "Mg": -1.12}, "in_equilibrium_with": ["solid Ni₅P₄ from the Materials Project", "solid Mg₂Ni₁₂P₇ (structure by analogy)"]}, "unpaired_electrons": {"+1": 3, "0": 2, "-1": 1}, "capture_of_a_carrier": {"charge_before": 1, "captures": "electron", "zero_phonon_line_eV": 1.66, "relaxation_energy_eV": 0.3, "mean_phonon_energy_meV": 36, "huang_rhys_factor": 8.1, "classical_barrier_to_nonradiative_capture_eV": 1.56, "emission_peak_if_radiative_eV": 1.36, "emission_width_at_300_K_eV": 0.31}}, "ground_state": {"method": "r²SCAN", "program": "our DFT code", "energy_above_hull_meV_per_atom": 0, "magnetic_order": "none"}, "notes_on_the_results": {"notes": ["Charges from +4 to −2 were calculated, in a supercell of 80 atoms whose images lie 12.0 Å apart. There, at one mean-value k-point, away from Γ, VASP relaxed 35 defect structures with PBEsol, and then, with r²SCAN, the best at each charge that the defect held. A relaxation stops, often at its first step in the second functional, once it is predicted to gain under 4 meV more in the first or 8 meV in the second, and that gain is counted. One that runs out of steps may have up to 50 meV left. The size correction (after Kumagai and Oba) uses a static permittivity of 11.0.", "It isn't clear whether one of its orbitals shifts with a band edge from r²SCAN to HSE06, which leaves its level (+2/+1) unsettled.", "At a charge of 0, with two unpaired electrons and 82% of the atoms' spin on one Ni, it has 4 P at 2.43 to 2.46 Å, where Mg had 4 P at 2.53 to 2.63 Å. At a charge of −1, with one unpaired electron and 89% of the atoms' spin on one Ni, it has 3 P at 2.31 to 2.36 Å and 3 Mg at 2.66 to 2.79 Å, where Mg had 4 P at 2.53 to 2.63 Å (of which 1 P is now 3.31 Å away), and lies 0.8 Å off the site. At a charge of +1, with three unpaired electrons and 65% of the atoms' spin on one Ni, it has 4 P at 2.38 Å, where Mg had 4 P at 2.53 to 2.63 Å. At a charge of +2, with two unpaired electrons and 69% of the atoms' spin on one Ni, it has 4 P at 2.29 to 2.33 Å, where Mg had 4 P at 2.53 to 2.63 Å.", "At a charge of +1 the defect can capture an electron from the conduction-band bottom, which frees 1.66 eV. The atoms then move, by 1.4 amu^½ Å in mass-weighted distance, and give 0.30 eV to phonons, so the emission peaks at 1.36 eV. Of that relaxation, 0.09 eV is the correction for the cell's size, mostly for the ions' polarisation beyond it. The motion and its forces are only those within the cell. By the forces that set off that motion, the phonons' mean energy is 36 meV, and so the Huang–Rhys factor is 8.1. That makes the band 0.24 eV wide at half its height in the cold, and 0.31 eV at 300 K. The two states' parabolas cross 1.6 eV up, which is the classical barrier to capture without light. Any error in HSE06's gap passes into these energies. Stiff modes rule the phonons' mean energy, so the Huang–Rhys factor is a lower bound. This isn't the light of a transition within Ni's own d or f shells, which wasn't calculated. In our tests in GaN, this method's emission peaks were 0.15 to 0.9 eV too low.", "The energy at a charge of +2 turns on whether one of its orbitals shifts with a band edge from r²SCAN to HSE06, so neither that nor its levels are settled. Whether a charge more positive than +1 is stable isn't known, since that turns on an energy that this method can't give.", "These numbers aren't settled, and are only for information. With the Fermi level at the valence-band top, the formation energy came out at 1.84 eV at a charge of +4, 1.35 eV at +3 and 1.18 eV at +2. Counted from the valence-band top, the runs put the level (+2/+1) at 0.06 eV."]}, "run_times": {"this_property": ["Our DFT code, r²SCAN single point (40 atoms, 3×3×3 k-mesh): 14 s on 4 vCPUs (AMD EPYC).", "Our DFT code, HSE06 single point (40 atoms, 3×3×3 k-mesh): 93 s on 32 vCPUs (AMD EPYC).", "Our DFT code, r²SCAN single point with band energies (40 atoms, 3×3×3 k-mesh, bands at 4 k-points): 8 s on 16 vCPUs (AMD EPYC).", "Our DFT code, r²SCAN DFPT Γ-point phonons, permittivity and Born charges with their ground state (40 atoms, 3×3×3 k-mesh, further k-points of its own for the field's response): 2.4 min on 16 vCPUs (AMD EPYC).", "pydefect, finite-size charge corrections, 39 runs: 2 to 3 s each on 4 vCPUs, summing to 94 s.", "Its runs, timed or not, include those on the perfect crystal, and any on an element, but not those behind its hull of competing phases."]}}